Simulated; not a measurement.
{"formula": "Y6AsS5", "space_group": "C2/m", "property": "electric field gradients and quadrupole couplings", "method": {"name": "r²SCAN", "program": "dft", "known_error": "In our tests on 74 crystals, 83 quadrupole couplings of various elements lay typically 10% from the measured ones, and within 25% four times in five, though small ones can be far off."}, "caution": "Some of these results are doubtful; see the notes after them.", "structure": {"cell": {"a": 6.833, "b": 11.848, "c": 6.827, "beta": 109.55}, "sites": [["Y", "4i", 0.2516, 0, 0.7472], ["Y", "8j", 0.2479, 0.3324, 0.7471], ["As", "2a", 0, 0, 0], ["S", "2d", 0, 0.5, 0.5], ["S", "4g", 0, 0.333, 0], ["S", "4h", 0, 0.166, 0.5]], "relaxed_in": "r²SCAN", "starting_structure": "a calculated one from the Alexandria database"}, "values": {"sites": null}, "ground_state": {"method": "r²SCAN", "program": "dft", "energy_above_hull_meV_per_atom": 1, "magnetic_order": "none"}, "notes_on_the_results": {"notes": ["The gradients are for atoms at rest. Vzz is the tensor's principal value of largest size, in 10²¹ V/m², and η its asymmetry. C_Q is the size of eQVzz/h, for ⁷⁵As, which has spin 3/2 and Q = +311 mb (Stone, IAEA, INDC(NDS)-0833, 2021). A site's number counts its element's sites in the structure's order. None is given as a value, since a gradient at As didn't settle.", "The gradient at As didn't settle, since its Vzz of about +0.22 changes by 0.23 on a coarser mesh of k-points.", "Vzz at other sites: Y1 −3.08, Y2 −3.09, S1 −0.66 (with η = 0.95, so of unsure sign), S2 +0.52, S3 −0.45 (with η = 0.88, so of unsure sign).", "At another element's site that isn't called unsure, a coarser mesh of k-points may change the gradient by up to a quarter, or by 0.04 × 10²¹ V/m² where it is small."]}, "run_times": {"this_property": ["r²SCAN single point with electric field gradients, 2 runs (12 atoms): 13 s (360 k-points) and 17 s (768 k-points) on 16 vCPUs (AMD EPYC)."]}}